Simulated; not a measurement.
{"formula": "Mn(NH2)2F2", "space_group": "C2/m", "property": "magnetic ground state among collinear orders", "method": {"name": "r²SCAN+rVV10", "program": "dft", "known_error": "On insulators without a U in our tests, it told rightly whether a magnet has a net moment or is an antiferromagnet in 124 of 135, missed measured ordered moments by 0.4 μB on average, and gave an order to 9 of 22 that really have none. Its competing phases and elements may have used any of our builds. Put on one zero, their energies agreed within 0.13 meV per atom in nine of ten, but about one magnetic run in fifty ended in another state."}, "notes": ["The moments are spins alone, and a site's is that within a sphere whose radius is about 0.4 of its atom's shortest bond.", "Without a U, the gap in r²SCAN+rVV10 of a compound with moments on an open d shell can be several times too narrow."], "caution": "Some of these results are doubtful; see the notes after them.", "values": {"magnetic_order": "antiferromagnetic", "kind_of_order_is_decided_in_this_method": true, "net_moment_μB_per_formula_unit": 0.0, "site_moments_μB": {"Mn": [2.48, -2.48], "F": [0.05, -0.05]}, "list_of_orders": [{"order": "the ground state's order (spins opposed in half of the Mn–Mn pairs at 2.95 Å, all at 4.89 Å, 1/4 at 5.37 Å and 3/4 at 6.21 Å)", "energy_meV_per_magnetic_atom": -4.0}, {"order": "spins opposed in half of the Mn–Mn pairs at 2.95 Å, all at 4.89 Å, 3/4 at 5.37 Å and 1/4 at 6.21 Å", "energy_meV_per_magnetic_atom": -3.9}, {"order": "spins opposed in half of the Mn–Mn pairs at 2.95 Å, half at 4.89 Å, 3/4 at 5.37 Å and 3/4 at 6.21 Å", "energy_meV_per_magnetic_atom": -3.8}, {"order": "spins opposed in half of the Mn–Mn pairs at 2.95 Å, half at 4.89 Å, 3/4 at 5.37 Å and 1/4 at 6.21 Å", "energy_meV_per_magnetic_atom": -3.8}, {"order": "parallel spins", "energy_meV_per_magnetic_atom": 0}, {"order": "spins opposed in all of the Mn–Mn pairs at 2.95 Å, none at 4.89 Å, half at 5.37 Å and half at 6.21 Å", "energy_meV_per_magnetic_atom": 7.9}]}, "structure": {"cell": {"a": 10.328, "b": 2.934, "c": 4.898, "beta": 106.12}, "sites": [["Mn", "2a", 0, 0, 0], ["N", "4i", 0.393, 0, 0.7737], ["H", "4i", 0.2957, 0, 0.7849], ["H", "4i", 0.3953, 0, 0.567], ["F", "4i", 0.1107, 0, 0.7729]], "relaxed_in": "r²SCAN+rVV10", "starting_structure": "a calculated one from the Open Quantum Materials Database"}, "ground_state": {"method": "r²SCAN+rVV10", "program": "dft", "energy_above_hull_meV_per_atom": 60}, "notes_on_the_results": {"notes": ["By their coarse meshes of k-points, the list's energies can be several meV off.", "Spins are opposed in half of the Mn–Mn pairs at 2.93 Å.", "This is the lowest state found from 11 collinear starts. The list's distances and energies, per Mn, are from rougher runs with fewer k-points, on the structure relaxed from parallel spins. With the two compared states relaxed and with the full k-points, this state lies 6.1 meV per Mn below parallel spins. The list leaves out further states, from −0.9 up.", "In its magnetic order, a distortion shifts atoms by up to 0.01 Å, which is averaged out in the structure that is given."]}}